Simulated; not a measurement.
{"material": "amorphous SiO₂/largely crystalline HfO₂ with an oxide layer of 50% Rb and 50% Sr, at 10.9×10¹⁴ cations/cm²", "family": "thinner and thicker dipole layers between amorphous silica and largely crystalline hafnia", "design": {"dopant": "Rb", "codopant": "Sr", "share": 50, "cations": 12}, "added_cations_1e14_per_cm2": {"Rb": 5.44, "Sr": 5.44}, "method": "Learned potentials made this structure. NEP89 quenched the two films, and PET-MAD relaxed them, and then, with every mass set to 25 u, melted the middle of the stack at 5000 K, held it at 3200 K for 4.5 ps, cooled it to 1400 K in 9 ps and then to 100 K, and relaxed it. r²SCAN at 500 eV (PAW, Γ point, dipole correction) then relaxed it for up to 12 steps, towards 0.12 eV/Å. Atoms tagged 0 stayed where the potentials put them, and those tagged 2 moved as one body. The undoped stacks' and crystalline oxides' values were calculated beforehand in the DFT code, with the same PAW files. A threshold shift is the vacuum step of a blank, which is the same stack with a layer of HfO₂, less this stack's. The blank's layer has as many cations as this one. What HSE06 adds to the blank is taken from a blank with eight. No cell was tested for whether bonds still join the silica to the hafnia.", "check_against_measurements": "At this dose the method failed its check. With La, Al and Y, mean shifts from the blank were 0.37 V off, where predicting no shift gives 0.29, though the three came out in the measured order. From the stack with no layer, which wasn't the check's zero, they were 0.20 V off. The measured values were interpolated or scaled from other doses, and the other elements and quantities are unchecked at this one. No measured shift was compared for Rb. Measured with Sr alone, in other stacks: the most negative of five caps of unknown dose (Kirsch et al., Applied Physics Letters, 2008), whose shifts were 0.25 to 0.6 V in size (Sivasubramani et al., VLSI Symposium 2007).", "limits": "There is no silicon channel, gate metal or fixed charge, and the layer was put at the interface by hand. The potentials have no explicit long-range electrostatics. PET-MAD's energies favour large dipoles more than r²SCAN's do, so it probably exaggerates differences between layers. The slab's free faces can set its gap. The melt's height is fixed by an assumed volume for each oxide, which the added thickness mostly repeats.", "note": "This is one small glass. Its step scatters from glass to glass by 0.6 to 1.2 V, depending on the layer, so only the mean of many is a prediction. A state's shares are as the DFT code divides it among the atoms, and another division would give other shares.", "zero_of_the_shifts": "The blank only adds HfO₂ to HfO₂, which should shift nothing, yet its vacuum step lies 0.41 ± 0.05 V from that of the stack with no layer, for an unknown cause. So the zero of these shifts is unsure by about that much, and those from the blank were mostly more negative than the measured ones.", "threshold_shift_of_all_cells_V": {"mean": -2.36, "standard_error": 0.113, "cells": 120, "mean_from_the_stack_with_no_layer": -1.944}, "r2SCAN": {"vacuum_step_hafnia_less_silica_eV": 3.043, "slab_gap_eV": 1.592, "highest_filled_state_shares": {"Si": 0.02, "O": 0.95, "Hf": 0.02, "Rb": 0.01, "Sr": 0.01}, "lowest_empty_state_shares": {"Si": 0.18, "O": 0.6, "Hf": 0.0, "Rb": 0.0, "Sr": 0.22}, "threshold_shift_V": -4.472, "largest_force_left_eV_per_angstrom": 0.08, "dopants": {"Rb": {"effective_coordination_number": 6.1, "oxygen_bond_angstrom": 2.914, "share_of_its_oxygens_on_Si": 0.74, "share_of_its_oxygens_on_Hf": 0.42}, "Sr": {"effective_coordination_number": 5.11, "oxygen_bond_angstrom": 2.487, "share_of_its_oxygens_on_Si": 0.61, "share_of_its_oxygens_on_Hf": 0.42}}, "Si_O_Si_bridges": 40, "oxygens_on_one_Si": 17, "O_O_bonds": 0}, "structure_from_the_learned_potentials": {"cell_angstrom": [10.5, 10.5, 31.0], "elements": "Si Si O O O Si O Si Si O O Si O O Si O O O O O O Si O O Si Si Si Si O O O Si O O O O Si O Si O O O O O Si O O O Si O O Si O Si O O Si O O O Si O Si O O O O O Si O Si O O O O Hf O Hf O Hf O O Hf O Hf Hf O O Hf O O O Hf O Hf O Hf O O O Hf O Hf O Hf Hf O Hf O O O O O O O O O O O O Hf O O O O Hf Hf O O Hf O O O Hf Hf Hf O Hf O O Hf O O O O Rb Sr Rb O O Sr O O O Rb O O Sr Rb Sr Sr O Rb Sr Rb", "tags": "011011000100011110110110101111011001110111111100100100111010000011000100212111112222122221121212211111221112212111212121221212121222212221112211111111111111111111111", "positions_angstrom": [[5.265, 9.789, 6.478], [7.483, 5.835, 9.626], [7.155, 7.015, 18.402], [4.364, 3.748, 6.883], [8.614, 5.293, 10.614], [7.522, 5.449, 18.1], [2.082, 4.79, 7.534], [4.171, 7.804, 8.491], [0.012, 1.104, 7.205], [3.191, 9.489, 12.072], [4.382, 6.175, 8.211], [0.307, 8.926, 6.213], [2.952, 1.602, 7.688], [9.201, 9.992, 12.958], [9.198, 9.651, 11.293], [8.553, 2.395, 8.758], [9.64, 2.955, 11.116], [5.263, 8.869, 7.856], [0.524, 9.645, 11.348], [8.78, 0.529, 10.546], [6.665, 4.502, 9.004], [3.829, 8.034, 11.757], [1.805, 2.941, 9.408], [0.81, 10.486, 6.317], [1.71, 1.387, 14.326], [8.231, 9.89, 6.45], [2.92, 7.432, 17.081], [6.904, 7.641, 11.88], [0.612, 5.159, 11.552], [0.245, 0.7, 14.73], [0.596, 0.721, 8.703], [8.516, 2.083, 10.304], [1.577, 2.97, 14.395], [3.448, 6.298, 5.842], [4.139, 8.991, 5.552], [7.572, 9.062, 11.494], [1.921, 10.408, 11.61], [6.999, 2.52, 10.83], [2.056, 1.378, 9.021], [5.352, 8.065, 12.326], [9.367, 8.374, 10.016], [2.905, 0.8, 15.233], [6.581, 6.89, 10.394], [8.292, 0.221, 15.524], [10.024, 4.475, 10.675], [2.911, 7.027, 12.609], [1.498, 8.148, 5.422], [10.365, 4.466, 9.01], [9.52, 10.09, 14.578], [6.758, 9.815, 5.792], [2.825, 8.132, 7.633], [5.839, 3.394, 10.042], [8.307, 6.558, 8.303], [2.994, 7.885, 6.025], [3.932, 7.962, 10.087], [2.651, 0.537, 10.228], [2.789, 6.526, 14.299], [8.932, 0.849, 6.842], [9.945, 8.617, 15.008], [9.318, 9.075, 5.524], [3.603, 5.219, 7.103], [0.397, 2.699, 7.094], [4.455, 2.186, 7.49], [5.073, 0.924, 6.652], [4.69, 3.937, 10.929], [8.524, 5.405, 16.862], [5.297, 2.321, 8.888], [10.45, 8.149, 7.632], [1.056, 3.74, 8.203], [1.24, 6.196, 14.437], [9.045, 8.014, 8.461], [8.076, 9.159, 7.883], [2.168, 5.646, 25.518], [3.958, 9.487, 19.765], [9.164, 5.646, 25.514], [7.679, 0.244, 17.536], [0.218, 7.601, 19.52], [4.073, 5.706, 21.374], [9.024, 9.329, 18.024], [7.102, 0.842, 21.358], [9.157, 2.837, 25.574], [2.163, 0.396, 25.524], [0.415, 1.688, 25.152], [0.419, 0.434, 23.568], [9.065, 3.067, 19.791], [9.17, 9.525, 24.054], [9.169, 0.397, 25.526], [0.414, 3.16, 23.766], [3.916, 6.936, 25.15], [7.127, 2.611, 20.25], [5.729, 4.588, 21.986], [5.666, 8.086, 25.577], [7.428, 5.679, 21.416], [5.661, 0.396, 25.51], [1.97, 8.588, 19.83], [7.424, 0.429, 23.568], [2.167, 4.274, 24.047], [8.85, 1.879, 18.23], [3.435, 2.179, 18.736], [2.225, 1.565, 21.339], [5.453, 2.891, 19.087], [5.635, 6.893, 20.714], [9.161, 4.271, 24.048], [7.402, 5.682, 23.568], [9.166, 8.843, 20.007], [3.916, 0.157, 21.438], [9.228, 1.675, 21.256], [5.659, 4.276, 24.051], [2.168, 2.838, 25.575], [8.509, 7.276, 21.089], [2.166, 8.088, 25.576], [0.58, 3.534, 19.664], [0.476, 10.108, 19.847], [5.698, 9.877, 21.996], [7.42, 8.406, 23.765], [9.318, 9.724, 21.902], [5.661, 5.644, 25.529], [7.335, 10.069, 19.851], [3.904, 0.427, 23.563], [4.349, 7.3, 17.867], [5.667, 9.518, 24.047], [5.658, 2.836, 25.575], [2.093, 9.577, 21.851], [3.917, 8.403, 23.757], [6.019, 1.596, 17.704], [3.911, 1.687, 25.144], [2.437, 3.18, 20.212], [3.913, 3.15, 23.75], [5.113, 1.608, 20.85], [7.415, 6.936, 25.152], [0.419, 8.406, 23.755], [0.42, 5.684, 23.563], [7.408, 3.156, 23.756], [0.391, 0.594, 21.55], [0.419, 6.94, 25.146], [2.168, 9.524, 24.049], [3.92, 5.68, 23.566], [5.669, 8.183, 19.009], [4.044, 4.398, 19.843], [2.633, 6.989, 20.762], [7.412, 1.69, 25.146], [9.171, 8.086, 25.578], [2.364, 4.42, 21.87], [6.076, 9.456, 17.464], [1.932, 6.23, 17.324], [5.527, 10.416, 14.179], [8.462, 3.998, 7.346], [6.176, 6.552, 15.331], [3.824, 5.318, 14.286], [8.268, 4.977, 19.518], [3.974, 0.22, 17.368], [6.222, 4.47, 18.036], [3.271, 7.66, 15.446], [7.723, 6.832, 12.941], [5.697, 10.478, 10.282], [1.898, 1.112, 12.671], [2.239, 8.802, 17.747], [2.679, 4.073, 12.469], [9.44, 3.456, 15.142], [0.35, 5.829, 21.13], [10.227, 7.234, 16.947], [8.971, 4.425, 21.892], [3.122, 3.942, 16.473], [10.243, 7.155, 12.965], [0.71, 0.81, 17.458]]}, "structure_after_r2SCAN": {"cell_angstrom": [10.5, 10.5, 31.0], "elements": "Si Si O O O Si O Si Si O O Si O O Si O O O O O O Si O O Si Si Si Si O O O Si O O O O Si O Si O O O O O Si O O O Si O O Si O Si O O Si O O O Si O Si O O O O O Si O Si O O O O Hf O Hf O Hf O O Hf O Hf Hf O O Hf O O O Hf O Hf O Hf O O O Hf O Hf O Hf Hf O Hf O O O O O O O O O O O O Hf O O O O Hf Hf O O Hf O O O Hf Hf Hf O Hf O O Hf O O O O Rb Sr Rb O O Sr O O O Rb O O Sr Rb Sr Sr O Rb Sr Rb", "tags": "011011000100011110110110101111011001110111111100100100111010000011000100212111112222122221121212211111221112212111212121221212121222212221112211111111111111111111111", "positions_angstrom": [[5.265, 9.789, 6.478], [7.495, 5.826, 9.624], [7.588, 6.569, 18.069], [4.364, 3.748, 6.883], [8.622, 5.277, 10.609], [7.969, 5.009, 17.78], [2.082, 4.79, 7.534], [4.171, 7.804, 8.491], [0.012, 1.104, 7.205], [3.124, 9.358, 12.031], [4.382, 6.175, 8.211], [0.307, 8.926, 6.213], [2.952, 1.602, 7.688], [9.33, 9.634, 12.896], [9.247, 9.592, 11.24], [8.574, 2.379, 8.75], [9.636, 2.933, 11.105], [5.263, 8.869, 7.856], [0.555, 9.723, 11.185], [8.817, 0.52, 10.577], [6.665, 4.502, 9.004], [3.868, 7.962, 11.728], [1.803, 2.934, 9.408], [0.81, 10.486, 6.317], [2.016, 1.166, 14.205], [8.231, 9.89, 6.45], [3.357, 7.074, 16.839], [6.93, 7.68, 11.806], [0.658, 5.083, 11.498], [0.618, 0.317, 14.491], [0.596, 0.721, 8.703], [8.52, 2.053, 10.298], [1.759, 2.71, 14.465], [3.448, 6.298, 5.842], [4.139, 8.991, 5.552], [7.561, 9.103, 11.377], [1.974, 10.371, 11.513], [7.01, 2.511, 10.811], [2.056, 1.378, 9.021], [5.392, 8.105, 12.264], [9.395, 8.329, 10.006], [3.29, 0.537, 14.942], [6.582, 6.894, 10.347], [8.675, -0.06, 15.381], [10.023, 4.442, 10.66], [3.06, 6.827, 12.479], [1.498, 8.148, 5.422], [10.365, 4.466, 9.01], [9.854, 9.769, 14.469], [6.758, 9.815, 5.792], [2.825, 8.132, 7.633], [5.848, 3.392, 10.043], [8.307, 6.558, 8.303], [2.994, 7.885, 6.025], [3.956, 7.968, 10.059], [2.727, 0.467, 10.124], [3.012, 6.27, 14.147], [8.932, 0.849, 6.842], [10.293, 8.306, 14.872], [9.318, 9.075, 5.524], [3.603, 5.219, 7.103], [0.397, 2.699, 7.094], [4.455, 2.186, 7.49], [5.073, 0.924, 6.652], [4.685, 3.916, 10.912], [8.941, 5.0, 16.514], [5.297, 2.321, 8.888], [10.45, 8.149, 7.632], [1.056, 3.74, 8.203], [1.457, 5.96, 14.284], [9.045, 8.014, 8.461], [8.076, 9.159, 7.883], [2.702, 5.156, 25.191], [4.468, 9.04, 19.454], [9.697, 5.156, 25.187], [8.139, -0.183, 17.42], [0.737, 7.149, 19.243], [4.589, 5.232, 21.065], [9.512, 8.882, 17.737], [7.61, 0.409, 21.086], [9.69, 2.347, 25.247], [2.696, -0.094, 25.197], [0.948, 1.198, 24.825], [0.952, -0.056, 23.241], [9.559, 2.65, 19.546], [9.704, 9.035, 23.727], [9.702, -0.093, 25.198], [0.948, 2.67, 23.438], [4.449, 6.446, 24.823], [7.622, 2.166, 19.947], [6.248, 4.108, 21.644], [6.199, 7.596, 25.25], [7.929, 5.226, 21.106], [6.195, -0.095, 25.183], [2.475, 8.146, 19.585], [7.957, -0.061, 23.24], [2.7, 3.783, 23.719], [9.346, 1.463, 17.966], [3.922, 1.7, 18.452], [2.733, 1.101, 21.034], [5.942, 2.453, 18.815], [6.144, 6.425, 20.4], [9.695, 3.781, 23.721], [7.935, 5.192, 23.241], [9.688, 8.386, 19.714], [4.439, -0.292, 21.137], [9.718, 1.218, 20.97], [6.192, 3.786, 23.723], [2.702, 2.348, 25.248], [9.006, 6.816, 20.752], [2.699, 7.598, 25.249], [1.08, 3.06, 19.344], [0.976, 9.662, 19.554], [6.224, 9.407, 21.66], [7.954, 7.916, 23.438], [9.846, 9.256, 21.589], [6.194, 5.154, 25.201], [7.854, 9.659, 19.547], [4.437, -0.063, 23.236], [4.811, 6.9, 17.553], [6.2, 9.027, 23.72], [6.192, 2.346, 25.248], [2.615, 9.113, 21.527], [4.45, 7.912, 23.43], [6.476, 1.166, 17.411], [4.444, 1.196, 24.817], [2.93, 2.714, 19.912], [4.446, 2.66, 23.422], [5.622, 1.164, 20.572], [7.948, 6.445, 24.825], [0.952, 7.916, 23.428], [0.954, 5.193, 23.236], [7.942, 2.666, 23.428], [0.891, 0.158, 21.247], [0.952, 6.45, 24.819], [2.701, 9.034, 23.721], [4.454, 5.189, 23.239], [6.135, 7.75, 18.734], [4.532, 3.943, 19.515], [3.16, 6.532, 20.469], [7.945, 1.2, 24.819], [9.704, 7.596, 25.25], [2.878, 3.951, 21.55], [6.541, 9.026, 17.19], [2.407, 5.84, 17.034], [6.15, 10.13, 14.239], [8.405, 3.962, 7.322], [6.437, 6.168, 15.204], [4.009, 5.035, 14.069], [8.738, 4.532, 19.175], [4.427, -0.207, 17.098], [6.676, 4.023, 17.695], [3.607, 7.406, 15.204], [7.77, 6.865, 12.836], [5.548, 10.57, 10.517], [2.089, 1.135, 12.498], [2.693, 8.429, 17.505], [2.636, 3.872, 12.464], [9.564, 2.796, 15.199], [0.882, 5.372, 20.832], [10.675, 6.775, 16.699], [9.491, 3.95, 21.526], [3.63, 3.583, 16.311], [10.328, 6.951, 12.921], [1.204, 0.43, 17.242]]}, "run_times": ["melt and quench of 2 cells with the learned potential PET-MAD, 64 runs (165 atoms): 2,137 to 5,387 s each on 4 vCPUs (AMD EPYC, Intel Xeon).", "r²SCAN relaxation, 121 runs (165 atoms): 129 to 1,321 s each on 16 vCPUs (AMD EPYC, Intel Xeon).", "HSE06 single point, 4 runs (165 atoms): 450 to 978 s each on 16 vCPUs (AMD EPYC, Intel Xeon)."]}